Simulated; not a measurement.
{"series": "H2O* → OH* + H* on NiAl(110)", "what_changes": "the layer that covers the face", "about": "These values are gathered from the members' own records, and the series may have further members that aren't given here. A pair of members is compared in the methods that have both. The methods disagree on it if two put it in opposite orders, each by more than any stated margin, and it's otherwise too close to tell if one is within that margin. Signs are counted likewise. A percentage is null where the mean size is within the margin. Agreement between methods doesn't show that they're right.", "quantities": [{"quantity": "the top above the free molecule, in eV", "methods_and_checks": ["Plane-wave PAW DFT. rev-vdW-DF2 made the structures and vibrations, from starts that learned potentials proposed, and r²SCAN+rVV10, optB88-vdW and RPBE are single points on those structures. optB88-vdW is close kin to rev-vdW-DF2, so their agreement shows little. RPBE has no dispersion, so it binds large fragments too weakly, to the slab and to each other. A star marks what is adsorbed. Energies are electronic, with no zero-point energy unless they say so. PET-MAD ran with D3 dispersion. A covered cell keeps its whole layer, and no barrier to getting through that is counted. Against 15 barriers of small molecules on Ru, Rh, Ir and NiAl, derived from measurements (three are those of functionals that match molecular beams, one of them RPBE), the mean absolute error was 0.41 eV (46% of the mean size) in rev-vdW-DF2, 0.50 (55%) in r²SCAN+rVV10, 0.35 (39%) in optB88-vdW and 0.16 (18%) in RPBE. On average rev-vdW-DF2 put the 7 from the gas 0.56 eV (77%) too low, the 5 splittings on the surface 0.29 eV (31%) too low and the 3 recombinations 0.28 eV (22%) too high. In rev-vdW-DF2, 29 differences between them of over 0.2 eV (0.87 on average) were 58% off, and 86% had the right sign. So rev-vdW-DF2 missed our pass mark (0.2 eV and 25%, with differences under 50% off and 85% right in sign). RPBE met it. Trends between faces are barely tested. No measured case had a halogen, a precursor or a large ligand, or was on Mo or a silicide. That check is of clean faces. Among spectators only two values were checked, water's binding among O on Ru and CO's barrier to burning among O on Rh (with 0.44 of a layer, against the measured 0.5), and the mean absolute error was 0.18 eV (20% of the mean size) in rev-vdW-DF2, 0.33 (37%) in r²SCAN+rVV10, 0.18 (21%) in optB88-vdW and 0.27 (30%) in RPBE. These are too few for a pass."], "members": [{"member": "none", "rev-vdW-DF2": 0.01, "r²SCAN+rVV10": -0.04, "optB88-vdW": 0.0, "RPBE": 0.48}, {"member": "O*, 10 in the cell, or 10.7 a nm²", "note": "Its own record lists doubts.", "rev-vdW-DF2": -0.09, "r²SCAN+rVV10": -0.31, "optB88-vdW": -0.09, "RPBE": 0.46}], "agreement": {"margin": 0.05, "all methods but RPBE": {"on_each_member's_sign": {"agree": 1, "disagree": 0, "too_close_to_tell": 1}, "on_each_pair's_order": {"agree": 1, "disagree": 0}}, "all methods": {"on_each_member's_sign": {"agree": 0, "disagree": 1, "too_close_to_tell": 1}, "on_each_pair's_order": {"agree": 0, "disagree": 0, "too_close_to_tell": 1}}, "r²SCAN+rVV10 against rev-vdW-DF2": {"on_each_member's_sign": {"agree": 1, "disagree": 0, "too_close_to_tell": 1}, "on_each_pair's_order": {"agree": 1, "disagree": 0}, "mean_difference": -0.135, "mean_absolute_difference_as_percent_of_the_mean_size": null, "mean_absolute_difference_in_changes_between_members_as_percent_of_their_mean_size": 170.0}, "optB88-vdW against rev-vdW-DF2": {"on_each_member's_sign": {"agree": 1, "disagree": 0, "too_close_to_tell": 1}, "on_each_pair's_order": {"agree": 1, "disagree": 0}, "mean_difference": -0.005, "mean_absolute_difference_as_percent_of_the_mean_size": null, "mean_absolute_difference_in_changes_between_members_as_percent_of_their_mean_size": 10.0}, "RPBE against rev-vdW-DF2": {"on_each_member's_sign": {"agree": 0, "disagree": 1, "too_close_to_tell": 1}, "on_each_pair's_order": {"agree": 0, "disagree": 0, "too_close_to_tell": 1}, "mean_difference": 0.51, "mean_absolute_difference_as_percent_of_the_mean_size": null, "mean_absolute_difference_in_changes_between_members_as_percent_of_their_mean_size": 80.0}}}]}